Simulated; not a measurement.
{"formula": "Mn3Ni", "space_group": "P6_3/mmc", "property": "relaxed structure and formation energy", "method": {"name": "r²SCAN", "program": "dft", "known_error": "On magnetic metals in our tests, it missed measured formation enthalpies by 0.08 eV per atom and volumes by 2% on average. Its competing phases and elements may have used one too. Put on one zero, their energies agreed within 0.13 meV per atom in nine of ten, but about one magnetic run in fifty ended in another state."}, "notes": ["A learned potential took the relaxation's first steps, and DFT finished it. No distortion of lower symmetry was looked for, except any that an order of spins or orbitals brings, so the crystal may be unstable against one.", "The hull is built from a list of measured and predicted phases of these elements, in the same method. Most of those were relaxed by a learned potential and then loosely by DFT, which in a few left the potential's cell as it was.", "In our tests the cohesive energies of 22 transition metals missed by 0.4 eV per atom on average, and a compound carries its elements' errors in proportion.", "The states at the Fermi level are averaged over about 0.1 eV.", "The formation energy is relative to antiferromagnetic δ-Mn (lower in r²SCAN than its usual form) and ferromagnetic fcc Ni.", "r²SCAN can give a metal moments that are too large, or that the real one lacks, and can choose the wrong order.", "r²SCAN's large moments on Mn made several metals' volumes over 5% too large in our tests."], "caution": "Some of these results are doubtful; see the notes after them.", "structure": {"cell": {"a": 5.273, "c": 4.309}, "sites": [["Mn", "6h", 0.8291, 0.6582, 0.25], ["Ni", "2c", "1/3", "2/3", 0.25]], "relaxed_in": "r²SCAN", "before_relaxation": {"source": "a calculated one from the Open Quantum Materials Database", "space_group": "P6_3/mmc", "cell": {"a": 4.955, "c": 3.946}, "sites": [["Mn", "6h", 0.8399, 0.6798, 0.25], ["Ni", "2c", "1/3", "2/3", 0.25]]}}, "values": {"formation_energy_eV_per_atom": -0.125, "energy_above_hull_meV_per_atom": 22, "cohesive_energy_eV_per_atom": 3.71, "band_gap_eV": 0.0, "states_at_fermi_level_per_eV_per_atom": 0.43, "unenhanced_sommerfeld_coefficient_mJ_per_K2_per_mol_of_atoms": 1.02, "density_g_per_cm3": 7.16, "volume_Å3_per_atom": 12.97, "magnetic_order": "ferrimagnetic", "kind_of_order_is_decided_in_this_method": true, "net_moment_μB_per_formula_unit": 3.55, "dimensions_of_bonding": 3, "is_polar": false, "nearest_neighbours_Å": {"Mn–Mn": 2.57, "Mn–Ni": 2.62}, "neighbours": {"Mn": "8 Mn (2 at 2.57, 4 at 2.66 and 2 at 2.70 Å) and 4 Ni (2 at 2.62 and 2 at 2.64 Å) [anticuboctahedron]", "Ni": "12 Mn (6 at 2.62 and 6 at 2.64 Å) [anticuboctahedron]"}, "shortest_distances_of_other_pairs_Å": {"Ni–Ni": 3.73}, "lowest_mixture_of_other_formulas": [{"formula": "Mn3Ni2", "space_group": "P4/mmm", "share_of_atoms": 0.625, "formation_energy_eV_per_atom": -0.235, "structure_is_by_analogy": true}, {"formula": "Mn", "share_of_atoms": 0.375}], "energy_above_that_mixture_meV_per_atom": 22}, "notes_on_the_results": {"notes": ["Another structure of this formula, one built by analogy with a form of Mn₃Fe, in space group P4/mmm, lies 15 meV per atom below the crystal. That structure has a formation energy of −0.140 eV per atom and 13.5 Å³ per atom, and is listed with 4 atoms in its primitive cell. On its own mesh of k-points, that structure's gap is zero in r²SCAN.", "A non-collinear magnetic order, of which none was calculated, is likely to be lower.", "In its magnetic order, a distortion strains the crystal by up to 0.7% and shifts atoms by up to 0.07 Å, which is averaged out in the structure that is given."]}, "run_times": {"relaxation_and_ground_state": ["The learned potential PET-OMat, first guess at the structure, which DFT may not use (8 atoms): 8 s on 4 vCPUs (Intel Xeon).", "r²SCAN single point, 18 runs (spin-polarised): from 8 s (8 atoms, 150 k-points) to 53 s (8 atoms, 576 k-points, light settings) on 4 vCPUs, summing to 8.3 min.", "r²SCAN single point, 4 runs (16 atoms, spin-polarised, light settings): from 7 s to 14 s (both of those: 288 k-points) on 16 vCPUs (AMD EPYC), summing to 37 s.", "r²SCAN relaxation, 3 runs (8 atoms, spin-polarised): from 25 s (360 k-points, 3 steps) to 41 s (640 k-points, 7 steps) on 16 vCPUs, summing to 98 s.", "r²SCAN relaxation, 3 runs (8 atoms, 441 k-points, spin-polarised): from 35 s (5 steps) to 62 s (9 steps) on 4 vCPUs, summing to 2.3 min.", "r²SCAN single point (8 atoms, 576 k-points, spin-polarised, light settings): 33 s on 4 vCPUs (Intel Xeon 6975P-C).", "r²SCAN single point (8 atoms, 640 k-points, spin-polarised, light settings): 1.9 min on 16 vCPUs (AMD EPYC).", "r²SCAN single point, with its SCF unconverged (8 atoms, 640 k-points, spin-polarised, light settings): 12 min on 4 vCPUs (Intel Xeon Platinum 8375C).", "r²SCAN single point with band energies (8 atoms, 864 k-points, bands at 347 k-points, spin-polarised): 14 s on 16 vCPUs (AMD EPYC).", "Together these used 2.7 vCPU-hours."]}}